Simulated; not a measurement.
{"material": "Pnma PtSi(101) on Cmcm FeAl₆(001)", "family": "joints between two conductors", "design": {"substrate": "FeAl6", "film": "PtSi", "fit": 1}, "method": "One abrupt interface between two stoichiometric slabs in vacuum, at 0 K, with the film strained to the substrate. Indices are on the axes of each space group's standard setting. Each crystal was relaxed beforehand in r²SCAN+rVV10 in VASP. The learned potential PET-MAD ranked its faces and endings, and with D3 chose the arrangement, and but for magnetic metals and some other magnets set the film's thinning and inner displacements and each slab's far face, which DFT holds as they are. r²SCAN+rVV10 in our DFT code (PAW, 480 eV, dipole correction) relaxed up to 6 Å on each side of the interface, and the same atoms of each slab alone, for up to three pairs of endings. The values are those of the pair with the highest work of separation less the cost of its two cuts, which is the potential's less what the bare slabs gain in DFT.", "check_against_measurements": {"summary": "The works were compared with published values for 30 pairs. The 6 pairs of solid elements, whose values rest on estimated surface energies, were 0.27 J/m² off (root mean square), but the 24 of a metal on a carbide, nitride or boride, mostly measured as liquid drops and then raised by 28% (the median by which the solid metals' calculated surface energies exceed their liquids' measured surface tensions), were 1.3 J/m² too high on average, and their differences hardly beat predicting none (1.15 against 1.26 J/m²). The work functions of 41 faces, nearly all of elements, were 0.31 eV off, and 0.11 eV too low on average. Works between other compounds, and the distance, are unchecked. About a fifth of the library was added after this comparison: most of its magnets, ordered alloys and semimetals, every crystal of over 24 atoms, and those with Pr, Nd or a noble gas.", "properties": {"work of separation": {"bar": "missed, with an error in a change of 1.18 J/m², against a bar of 0.45 and 1.44 for predicting no change", "least_change_taken_as_resolved": "1.45 J/m²"}, "contact potential": {"bar": "missed, with an error in a change of 0.41 eV, against a bar of 0.30 and 0.82 for predicting no change", "least_change_taken_as_resolved": "0.45 eV"}}}, "warnings": ["Nothing tests how far the two crystals would react in time, or whether this interface could be grown. Other faces, endings or oxygen contents can give very different values."], "substrate": {"formula": "FeAl6", "space_group": "Cmcm", "lattice_lengths_A": [7.368, 6.39, 8.665], "face": "(001)", "cells_in_the_ending": 1, "outer_planes_before_relaxing": "Al₂, Al at 0.9 Å, FeAl₂ at 2.2 Å", "on_the_relaxed_bare_face": "each element's outermost atom lies at a depth of 0.0 Å for Al and 2.3 Å for Fe", "bare_work_function_eV": 4.66}, "film": {"formula": "PtSi", "space_group": "Pnma", "lattice_lengths_A": [5.611, 3.606, 5.932], "face": "(101)", "cells_in_the_ending": 1, "outer_planes_before_relaxing": "Pt₂Si, Si at 0.9 Å, Si at 1.7 Å, Pt₂Si at 2.5 Å", "on_the_relaxed_bare_face": "each element's outermost atom lies at a depth of 0.0 Å for Si and 0.1 Å for Pt", "note": "The lattice lengths are the unstrained crystal's, and the bare levels the strained film's.", "bare_work_function_eV": 5.1}, "fit": "4 cells of PtSi(101) on 5 of FeAl₆(001), with [010] along [100], in 117.7 Å² and 201 atoms; the film is strained by +2.2% and −2.2% in the plane and −0.3% along its normal", "values": {"work_of_separation_J_per_m2": 2.75, "shortest_distance_across_A": 2.4, "contact_potential_eV": 0.43}, "standard_errors": {"work_of_separation_J_per_m2": 0.02, "contact_potential_eV": 0.28, "shortest_distance_across_A": 0.03}, "definitions": {"work_of_separation_J_per_m2": "The energy to part the interface into two relaxed slabs, with the film still strained.", "shortest_distance_across_A": "The shortest distance between an atom of the substrate and one of the film.", "contact_potential_eV": "The film's work function less the substrate's, on the bare faces that join.", "standard_errors": "Rough allowances for tied endings, a field in a slab, charge in r²SCAN's bands or a semimetal's gap on the k-mesh. They aren't statistical, and leave out the method's own error."}, "search": ["the learned potential PET-MAD, with D3's dispersion, relaxed 48 placings of 3 pairs of endings, and has a work of separation of 2.87 J/m² for this one", "FeAl₆ ends, before relaxing and in one cell of its face, in Al₂, Al at 0.9 Å, FeAl₂ at 2.2 Å", "PtSi ends, before relaxing and in one cell of its face, in Pt₂Si, Si at 0.9 Å, Si at 1.7 Å, Pt₂Si at 2.5 Å"], "other_endings": ["in the same DFT with FeAl₆ ending in Al, FeAl₂ at 1.3 Å, Al at 2.6 Å, which ranks 0.01 J/m² behind: contact potential +0.64 eV and work of separation 2.75 J/m², with a bare work function of 4.46 eV for FeAl₆ and Si–Fe nearest across (its joined cell's furthest atom, of Si, moved 1.40 Å; less sure, for a rearranged joined cell)", "in the same DFT with FeAl₆ ending in Al, Al₂ at 0.9 Å, Al at 1.7 Å, which ranks 0.07 J/m² behind: contact potential +0.99 eV and work of separation 2.79 J/m², with a bare work function of 4.11 eV for FeAl₆ and Pt–Al nearest across (its joined cell's furthest atom, of Al, moved 1.79 Å; less sure, for a rearranged joined cell)", "another pair of endings ties with the first, in this ranking or in the potential's alone, so its values could have come first"], "bonding": "shortest distance across 2.40 Å (Pt–Al, the film's atom first); contacts within 1.17 times their covalent radii and 0.7 Å of both atoms' shortest: Pt–Al 16.1 per nm² at 2.40–2.78 Å, Si–Al 4.2 per nm² at 2.49–2.71 Å", "structure": {"cell_A": [[5.566, 4.828, 0.0], [-13.25, 9.655, 0.0], [0.0, 0.0, 38.4]], "symbols": "Al Fe Al Al Al Al Al Al Fe Al Al Al Al Al Al Fe Al Al Al Al Al Al Fe Al Al Al Al Al Al Fe Al Al Al Al Al Al Fe Al Al Al Al Al Al Fe Al Al Al Al Al Al Fe Al Al Al Al Al Al Fe Al Al Al Al Al Al Fe Al Al Al Al Al Al Fe Al Al Al Al Al Al Fe Al Al Al Al Al Al Fe Al Al Al Al Al Al Fe Al Al Al Al Al Al Fe Al Al Al Al Al Pt Pt Si Si Si Si Pt Pt Pt Pt Si Si Si Si Pt Pt Pt Pt Si Si Si Si Pt Pt Pt Pt Si Si Si Si Pt Pt Pt Pt Si Si Si Si Pt Pt Pt Pt Si Si Si Si Pt Pt Pt Pt Si Si Si Si Pt Pt Pt Pt Si Si Si Si Pt Pt Pt Pt Si Si Si Si Pt Pt Pt Pt Si Si Si Si Pt Pt Pt Pt Si Si Si Si Pt Pt Pt Pt Si Si Si Si Pt Pt", "substrate_atoms": 105, "positions_from_the_learned_potential_A": [[-4.96, 11.33, 7.02], [-3.67, 9.85, 8.4], [-11.0, 9.1, 8.2], [-7.46, 12.17, 8.19], [-4.97, 11.36, 9.64], [-9.36, 8.81, 10.45], [-7.4, 10.51, 10.45], [-6.22, 12.79, 11.3], [-7.52, 14.3, 12.61], [-5.73, 10.18, 12.61], [-9.27, 7.11, 12.61], [-6.21, 12.78, 13.93], [-7.47, 10.57, 14.79], [-9.37, 8.86, 14.79], [-5.01, 11.39, 15.65], [-3.68, 9.81, 16.81], [-11.0, 9.14, 16.98], [-7.51, 12.25, 17.0], [-4.81, 11.42, 18.29], [-8.95, 8.61, 19.11], [-7.04, 10.43, 18.97], [-0.77, 6.5, 7.02], [0.52, 5.02, 8.4], [-1.24, 9.1, 8.2], [-3.27, 7.34, 8.19], [-0.79, 6.53, 9.64], [-5.17, 3.99, 10.45], [-3.22, 5.69, 10.45], [-2.03, 7.97, 11.3], [-3.34, 9.47, 12.61], [-1.54, 5.36, 12.61], [0.48, 7.11, 12.61], [-2.02, 7.95, 13.93], [-3.23, 5.71, 14.75], [-5.14, 3.98, 14.72], [-0.84, 6.53, 15.71], [0.45, 4.96, 16.94], [-1.36, 9.07, 16.64], [-3.39, 7.37, 16.99], [-0.97, 6.38, 18.44], [0.06, 8.74, 18.72], [-3.51, 5.51, 19.08], [-5.65, 6.5, 7.02], [-4.36, 5.02, 8.4], [-6.12, 9.1, 8.2], [-8.15, 7.34, 8.19], [-5.66, 6.53, 9.64], [-4.48, 8.81, 10.45], [-2.53, 10.51, 10.45], [-6.91, 7.97, 11.3], [-8.21, 9.47, 12.61], [-6.42, 5.36, 12.61], [-4.39, 7.11, 12.61], [-6.9, 7.95, 13.93], [-2.58, 10.54, 14.7], [-4.46, 8.78, 14.73], [-5.7, 6.54, 15.63], [-4.38, 5.05, 16.87], [-6.14, 9.13, 16.77], [-8.16, 7.35, 16.84], [-5.82, 6.69, 18.32], [-4.61, 8.93, 19.07], [-2.34, 10.17, 18.82], [-9.83, 11.33, 7.02], [-8.54, 9.85, 8.4], [2.94, 4.27, 8.2], [0.92, 2.51, 8.19], [-9.85, 11.36, 9.64], [4.58, 3.99, 10.45], [0.97, 0.86, 10.45], [2.15, 3.14, 11.3], [0.85, 4.64, 12.61], [-10.61, 10.18, 12.61], [-8.58, 11.94, 12.61], [2.17, 3.12, 13.93], [-12.25, 10.46, 14.79], [-8.65, 13.6, 14.8], [-9.91, 11.41, 15.85], [-8.51, 9.88, 17.01], [2.89, 4.29, 16.93], [0.9, 2.49, 16.85], [-9.71, 11.27, 18.67], [4.18, 4.21, 19.33], [0.9, 0.86, 19.1], [-1.46, 1.68, 7.02], [-0.17, 0.2, 8.4], [-1.93, 4.27, 8.2], [1.6, 7.34, 8.19], [-1.48, 1.7, 9.64], [-0.3, 3.99, 10.45], [1.66, 5.69, 10.45], [-2.72, 3.14, 11.3], [-4.03, 4.64, 12.61], [3.33, 5.36, 12.61], [-0.21, 2.29, 12.61], [-2.71, 3.12, 13.93], [1.63, 5.67, 14.78], [-0.31, 3.98, 14.77], [-1.48, 1.67, 15.6], [-0.21, 0.19, 16.99], [-1.98, 4.32, 16.89], [1.57, 7.43, 16.82], [-1.54, 1.9, 18.22], [0.33, 3.71, 19.12], [1.65, 5.91, 18.86], [-6.97, 8.9, 31.26], [-2.92, 7.06, 31.23], [-6.58, 11.27, 31.38], [-4.45, 8.83, 30.66], [-4.46, 6.03, 29.81], [-7.53, 9.58, 29.11], [-5.95, 7.75, 28.85], [-7.14, 11.94, 28.84], [-4.4, 5.97, 27.34], [-5.61, 10.17, 27.29], [-4.05, 8.37, 27.18], [-7.13, 11.94, 26.45], [-7.19, 9.18, 25.72], [-5.02, 6.72, 25.01], [-8.72, 10.92, 24.87], [-4.67, 9.13, 24.82], [-7.13, 9.15, 23.3], [-3.2, 7.35, 23.21], [-6.82, 11.56, 23.07], [-4.78, 9.05, 22.36], [-4.75, 6.46, 21.51], [-8.02, 9.87, 21.2], [-6.42, 8.07, 20.64], [-7.64, 12.21, 20.78], [1.05, 5.28, 31.26], [-8.15, 13.09, 31.23], [1.44, 7.64, 31.38], [3.57, 5.21, 30.66], [-9.69, 12.06, 29.81], [0.49, 5.96, 29.11], [2.07, 4.13, 28.85], [-4.69, 3.49, 28.84], [-9.63, 12.0, 27.34], [2.4, 6.55, 27.29], [3.97, 4.75, 27.18], [-4.68, 3.49, 26.45], [0.83, 5.56, 25.72], [3.02, 3.13, 25.04], [-0.72, 7.31, 24.85], [3.41, 5.56, 24.86], [0.92, 5.58, 23.33], [-8.41, 13.33, 23.32], [-4.3, 3.15, 23.19], [3.47, 5.56, 22.44], [-10.01, 12.32, 21.58], [0.38, 6.53, 21.04], [1.92, 4.57, 20.91], [-4.74, 4.1, 21.0], [-4.18, 11.31, 31.26], [-5.7, 4.65, 31.23], [-9.36, 8.85, 31.38], [-7.23, 6.42, 30.66], [-1.68, 8.44, 29.81], [-4.75, 11.99, 29.11], [-3.16, 10.17, 28.85], [-9.92, 9.52, 28.84], [-1.61, 8.38, 27.34], [-8.4, 7.76, 27.29], [-6.83, 5.96, 27.18], [-9.91, 9.52, 26.45], [-4.41, 11.59, 25.72], [-2.25, 9.14, 25.0], [-11.5, 8.52, 24.88], [-7.45, 6.73, 24.84], [-4.39, 11.61, 23.3], [-6.0, 4.95, 23.29], [-9.64, 9.15, 23.12], [-7.5, 6.67, 22.37], [-1.82, 8.8, 21.4], [-5.22, 12.3, 20.85], [-3.58, 10.49, 20.9], [-10.43, 9.89, 20.81], [-1.73, 2.86, 31.26], [-10.93, 10.68, 31.23], [-1.35, 5.23, 31.38], [0.79, 2.8, 30.66], [-12.48, 9.65, 29.81], [-2.3, 3.54, 29.11], [-0.71, 1.72, 28.85], [-1.9, 5.9, 28.84], [-12.41, 9.59, 27.34], [-0.38, 4.14, 27.29], [1.19, 2.34, 27.18], [-1.89, 5.9, 26.45], [-1.96, 3.14, 25.72], [0.24, 0.72, 25.05], [-3.48, 4.89, 24.85], [0.63, 3.14, 24.85], [-1.81, 3.14, 23.3], [-11.24, 10.94, 23.29], [-1.53, 5.58, 23.08], [0.63, 3.14, 22.39], [-12.8, 9.84, 21.58], [-2.36, 3.98, 21.03], [-0.91, 2.1, 20.72], [-1.99, 6.41, 20.81]], "relaxed_positions_A": [[-4.96, 11.33, 7.02], [-3.67, 9.85, 8.4], [-11.0, 9.1, 8.2], [-7.46, 12.17, 8.19], [-4.97, 11.36, 9.64], [-9.36, 8.81, 10.45], [-7.4, 10.51, 10.45], [-6.22, 12.79, 11.3], [-7.52, 14.3, 12.61], [-5.73, 10.18, 12.61], [-9.27, 7.11, 12.61], [-6.21, 12.78, 13.93], [-7.44, 10.55, 14.79], [-9.37, 8.85, 14.81], [-4.98, 11.37, 15.6], [-3.68, 9.81, 16.86], [-11.01, 9.15, 16.99], [-7.5, 12.25, 16.96], [-4.85, 11.47, 18.24], [-8.99, 8.64, 19.1], [-7.07, 10.48, 19.0], [-0.77, 6.5, 7.02], [0.52, 5.02, 8.4], [-1.24, 9.1, 8.2], [-3.27, 7.34, 8.19], [-0.79, 6.53, 9.64], [-5.17, 3.99, 10.45], [-3.22, 5.69, 10.45], [-2.03, 7.97, 11.3], [-3.34, 9.47, 12.61], [-1.54, 5.36, 12.61], [0.48, 7.11, 12.61], [-2.02, 7.95, 13.93], [-3.24, 5.71, 14.78], [-5.16, 3.97, 14.75], [-0.83, 6.54, 15.74], [0.46, 4.94, 16.98], [-1.34, 9.09, 16.74], [-3.39, 7.38, 16.99], [-0.95, 6.38, 18.48], [0.02, 8.76, 18.83], [-3.49, 5.46, 19.13], [-5.65, 6.5, 7.02], [-4.36, 5.02, 8.4], [-6.12, 9.1, 8.2], [-8.15, 7.34, 8.19], [-5.66, 6.53, 9.64], [-4.48, 8.81, 10.45], [-2.53, 10.51, 10.45], [-6.91, 7.97, 11.3], [-8.21, 9.47, 12.61], [-6.42, 5.36, 12.61], [-4.39, 7.11, 12.61], [-6.9, 7.95, 13.93], [-2.55, 10.52, 14.72], [-4.46, 8.78, 14.75], [-5.7, 6.53, 15.65], [-4.38, 5.06, 16.93], [-6.13, 9.17, 16.81], [-8.15, 7.35, 16.87], [-5.8, 6.73, 18.33], [-4.62, 9.03, 19.16], [-2.34, 10.27, 18.88], [-9.83, 11.33, 7.02], [-8.54, 9.85, 8.4], [2.94, 4.27, 8.2], [0.92, 2.51, 8.19], [-9.85, 11.36, 9.64], [4.58, 3.99, 10.45], [0.97, 0.86, 10.45], [2.15, 3.14, 11.3], [0.85, 4.64, 12.61], [-10.61, 10.18, 12.61], [-8.58, 11.94, 12.61], [2.17, 3.12, 13.93], [-12.26, 10.48, 14.79], [-8.68, 13.63, 14.81], [-9.9, 11.41, 15.81], [-8.5, 9.9, 17.02], [2.9, 4.28, 16.99], [0.92, 2.48, 16.87], [-9.76, 11.31, 18.63], [4.2, 4.19, 19.39], [0.91, 0.86, 19.15], [-1.46, 1.68, 7.02], [-0.17, 0.2, 8.4], [-1.93, 4.27, 8.2], [1.6, 7.34, 8.19], [-1.48, 1.7, 9.64], [-0.3, 3.99, 10.45], [1.66, 5.69, 10.45], [-2.72, 3.14, 11.3], [-4.03, 4.64, 12.61], [3.33, 5.36, 12.61], [-0.21, 2.29, 12.61], [-2.71, 3.12, 13.93], [1.64, 5.68, 14.81], [-0.3, 3.98, 14.79], [-1.48, 1.7, 15.67], [-0.19, 0.19, 17.03], [-1.98, 4.34, 16.91], [1.56, 7.43, 16.89], [-1.53, 1.9, 18.29], [0.49, 3.64, 19.18], [1.66, 5.91, 18.91], [-6.9, 8.87, 31.33], [-2.85, 7.03, 31.3], [-6.51, 11.24, 31.45], [-4.38, 8.8, 30.73], [-4.39, 6.0, 29.89], [-7.46, 9.55, 29.18], [-5.88, 7.72, 28.93], [-7.07, 11.91, 28.91], [-4.33, 5.94, 27.41], [-5.54, 10.14, 27.36], [-3.98, 8.34, 27.25], [-7.06, 11.91, 26.53], [-7.12, 9.15, 25.8], [-4.97, 6.69, 25.07], [-8.67, 10.92, 24.94], [-4.63, 9.11, 24.88], [-7.09, 9.14, 23.38], [-3.15, 7.33, 23.31], [-6.78, 11.54, 23.13], [-4.77, 9.0, 22.39], [-4.66, 6.45, 21.54], [-7.97, 9.79, 21.22], [-6.36, 7.97, 20.63], [-7.63, 12.18, 20.88], [1.12, 5.25, 31.33], [-8.08, 13.06, 31.3], [1.51, 7.61, 31.45], [3.64, 5.18, 30.73], [-9.62, 12.03, 29.89], [0.56, 5.93, 29.18], [2.14, 4.1, 28.93], [-4.62, 3.46, 28.91], [-9.56, 11.97, 27.41], [2.47, 6.52, 27.36], [4.04, 4.72, 27.25], [-4.61, 3.46, 26.53], [0.9, 5.53, 25.8], [3.07, 3.11, 25.09], [-0.66, 7.31, 24.94], [3.46, 5.54, 24.91], [0.95, 5.59, 23.41], [-8.35, 13.33, 23.38], [-4.24, 3.16, 23.25], [3.52, 5.57, 22.5], [-9.98, 12.32, 21.65], [0.38, 6.51, 21.08], [1.96, 4.58, 20.99], [-4.74, 4.08, 21.08], [-4.11, 11.28, 31.33], [-5.63, 4.62, 31.3], [-9.29, 8.82, 31.45], [-7.16, 6.39, 30.73], [-1.61, 8.41, 29.89], [-4.68, 11.96, 29.18], [-3.09, 10.14, 28.93], [-9.85, 9.49, 28.91], [-1.54, 8.35, 27.41], [-8.33, 7.73, 27.36], [-6.76, 5.93, 27.25], [-9.84, 9.49, 26.53], [-4.34, 11.56, 25.8], [-2.21, 9.11, 25.04], [-11.44, 8.5, 24.95], [-7.41, 6.7, 24.91], [-4.37, 11.62, 23.38], [-5.92, 4.95, 23.4], [-9.59, 9.14, 23.16], [-7.42, 6.66, 22.45], [-1.77, 8.8, 21.5], [-5.2, 12.25, 20.81], [-3.52, 10.49, 21.02], [-10.39, 9.87, 20.85], [-1.66, 2.83, 31.33], [-10.86, 10.65, 31.3], [-1.27, 5.2, 31.45], [0.86, 2.77, 30.73], [-12.41, 9.62, 29.89], [-2.23, 3.52, 29.18], [-0.64, 1.69, 28.93], [-1.83, 5.87, 28.91], [-12.34, 9.56, 27.41], [-0.31, 4.11, 27.36], [1.26, 2.31, 27.25], [-1.82, 5.87, 26.53], [-1.89, 3.11, 25.8], [0.29, 0.69, 25.1], [-3.41, 4.88, 24.94], [0.67, 3.1, 24.9], [-1.76, 3.14, 23.37], [-11.17, 10.92, 23.36], [-1.48, 5.59, 23.12], [0.66, 3.12, 22.44], [-12.75, 9.83, 21.63], [-2.34, 3.95, 21.1], [-0.86, 2.1, 20.77], [-2.02, 6.39, 20.86]], "largest_force_eV_per_A": 0.052}, "run_times": ["structure search with the learned potential PET-MAD and D3 (201 atoms): 334 s on 16 vCPUs (Intel Xeon).", "r²SCAN+rVV10 relaxation of a slab in our DFT code, 7 runs (96 to 201 atoms): 73 to 1,164 s each on 16 vCPUs (AMD EPYC, Intel Xeon).", "r²SCAN+rVV10 single point of a slab in our DFT code, 7 runs (96 to 201 atoms): 91 to 707 s each on 16 vCPUs (Intel Xeon)."]}